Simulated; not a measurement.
{"formula": "Sr3Pt4Ga4", "space_group": "Immm", "property": "optical response and colour of a metal", "method": {"name": "r²SCAN", "program": "dft", "known_error": "In our tests on 21 metals, its reflectance near 633 nm missed the measured one by 4 percentage points in the median, but by 19 to 28 in copper, TiN and AuAl₂, and in an earlier test by 38 in VN."}, "notes": ["The spectrum is that of independent particles, without local fields or spin–orbit coupling. The free electrons' damping isn't calculated, but taken as 0.1 eV. The transitions between bands are smeared by 0.1 eV, and their lifetimes, which would smooth peaks and dips, are left out.", "A reflectance is a flat surface's at normal incidence, and the colour is that of its mirror reflection in daylight. They and ε are means over polarisations. The film is free-standing and has that mean ε, and the sunlight is AM1.5G. The sphere is far smaller than the wavelength, and a value for a range is a mean over photon energy.", "The lowest plasmon is taken as the first energy at which ε₁ rises through zero with an ε₂ under 2, or under 5 if that zero is sharp. The strongest peak of energy loss can lie far higher. Over 8 eV ε₁ often grazes zero, so the plasmon can be many eV wide, and another zero could have counted. Its energy hasn't been tested against measurement."], "values": {"unscreened_plasma_energy_of_free_electrons_eV": 4.48, "least_unscreened_plasma_energy_over_polarisations_eV": 4.02, "polarisation_of_plasmon_and_onset": "along b", "lowest_plasmon_eV": 11.88, "interband_onset_eV": null, "reflectance_percent": {"450 nm": 49, "550 nm": 58, "633 nm": 58, "650 nm": 57}, "permittivity_at_633_nm": {"ε1": -7.0, "ε2": 14}, "interband_ε2": {"0.5 eV": 77, "0.75 eV": 36, "1 eV": 23, "1.25 eV": 19, "1.5 eV": 18, "2 eV": 13, "3 eV": 7.3, "5 eV": 3.9}, "plasmonic_quality_−ε1/ε2_at_633_nm": 0.49, "colour_CIELAB": {"L*": 80, "a*": -2, "b*": 8, "C*": 8}, "sunlight_absorbed_by_an_opaque_piece_percent": 37, "daylight_through_a_10_nm_film_percent": 36, "width_of_hyperbolic_range_eV": 0.0, "absorption_of_a_small_sphere_in_water_um2_per_um3": {"400 to 700 nm": 26, "700 to 1350 nm": 7.4}, "mean_interband_ε2_from_800_to_2500_nm": 30}, "structure": {"cell": {"a": 4.451, "b": 4.332, "c": 25.375}, "sites": [["Sr", "2a", 0, 0, 0], ["Sr", "4j", 0.5, 0, 0.3529], ["Pt", "4i", 0, 0, 0.4468], ["Pt", "4j", 0.5, 0, 0.1989], ["Ga", "4i", 0, 0, 0.2482], ["Ga", "4j", 0.5, 0, 0.1007]], "relaxed_in": "r²SCAN", "starting_structure": "a calculated one from the Alexandria database"}, "ground_state": {"method": "r²SCAN", "program": "dft", "energy_above_hull_meV_per_atom": 21, "magnetic_order": "none"}, "notes_on_the_results": {"notes": ["The free electrons' plasma energy is 4.48 eV (4.3 along a, 5.1 along b and 4.0 along c). The plasmon is given for light polarised along b, where the crystal conducts best. That polarisation's ε₁ first rises through zero at 6.29 eV, but with an ε₂ of 3.0 that is too damped to count as a plasmon. With such a loss a zero counts only if its width is under a fifth of its energy, and this one's width is 4.22 eV. The lowest zero that is sharp, or has little loss, is the plasmon at 11.88 eV.", "For light polarised along b, the ε₂ of the transitions between bands is already over 1 at 0.3 eV, the lowest energy that is looked at, so no onset is given. A clear window, in which it stays under 1 just above the plasmon, is looked for only where the plasmon lies under 5 eV.", "At 633 nm, by axis, ε is 1.3 + 10i along a, −8.0 + 17i along b and −14 + 16i along c. Depending on the polarisation, it reflects 40% along a, 62% along b and 71% along c, a contrast of 32 points by the unrounded values.", "The absorption of a small sphere of it in water has no strong, clear peak between 0.5 and 5 eV, but rises to 84 μm² per μm³ by 5 eV. The sphere's plasmon needs ε₁ near −3.5 and a small ε₂.", "From 4.74 eV to 6.47 eV, ε₁ is negative for one polarisation and positive for another, and that is the widest of several such stretches. But to count as hyperbolic it has to be larger in size than ε₂ in both, and no such range is 0.05 eV wide. Within that stretch it comes nearest at 5.68 eV, where ε is 1.7 + 3.6i along a, −0.77 + 3.3i along b and −1.4 + 3.4i along c."]}, "run_times": {"this_property": ["r²SCAN single point with independent-particle optics (11 atoms, 240 k-points, 186 bands, k·p interpolation between the k-points): 3.1 min on 4 vCPUs (AMD EPYC)."]}}